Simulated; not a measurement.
{"formula": "Li3Gd(BO3)2", "space_group": "P2_1/c", "property": "magnetic ground state among collinear orders", "method": {"name": "r²SCAN", "program": "dft", "known_error": "On compounds whose moments are Gd's in our tests, it told rightly whether a magnet has a net moment or is an antiferromagnet in 74 of 88, and gave a net moment to 14 of the 68 antiferromagnets. Its competing phases and elements may have used one too. Put on one zero, their energies agreed within 0.13 meV per atom in nine of ten, but about one magnetic run in fifty ended in another state."}, "notes": ["The moments are spins alone, and a site's is that within a sphere whose radius is about 0.4 of its atom's shortest bond.", "The gap in r²SCAN is typically 20 to 30% too narrow, by our tests."], "caution": "Some of these results are doubtful; see the notes after them.", "structure": {"cell": {"a": 8.732, "b": 6.393, "c": 10.071, "beta": 117.01}, "sites": [["Li", "4e", 0.1054, 0.2437, 0.478], ["Li", "4e", 0.2041, 0.5613, 0.1662], ["Li", "4e", 0.3366, 0.7209, 0.5419], ["Gd", "4e", 0.3175, 0.0265, 0.2995], ["B", "4e", 0.0409, 0.6632, 0.8235], ["B", "4e", 0.4482, 0.1702, 0.1066], ["O", "4e", 0.0888, 0.7108, 0.7132], ["O", "4e", 0.1176, 0.2097, 0.6871], ["O", "4e", 0.1643, 0.5598, 0.9484], ["O", "4e", 0.2968, 0.0636, 0.0595], ["O", "4e", 0.4401, 0.6788, 0.2424], ["O", "4e", 0.4905, 0.2163, 0.5125]], "relaxed_in": "r²SCAN", "starting_structure": "a measured one from the Crystallography Open Database"}, "values": {"magnetic_order": "antiferromagnetic", "kind_of_order_is_decided_in_this_method": false, "net_moment_μB_per_formula_unit": 0.0, "site_moments_μB": {"Gd": [6.87, -6.87]}, "list_of_orders": [{"order": "spins opposed in all of the Gd–Gd pairs at 3.86 Å, none at 4.93 Å and 2/3 at 6.08 Å", "energy_meV_per_magnetic_atom": -0.3}, {"order": "the ground state's order (spins opposed in all of the Gd–Gd pairs at 3.86 Å, none at 4.93 Å and 1/3 at 6.08 Å)", "energy_meV_per_magnetic_atom": -0.3}, {"order": "spins opposed in all of the Gd–Gd pairs at 3.86 Å, half at 4.93 Å and 1/3 at 6.08 Å", "energy_meV_per_magnetic_atom": -0.3}, {"order": "spins opposed in all of the Gd–Gd pairs at 3.86 Å, half at 4.93 Å and 2/3 at 6.08 Å", "energy_meV_per_magnetic_atom": -0.3}, {"order": "spins opposed in all of the Gd–Gd pairs at 3.86 Å, all at 4.93 Å and all at 6.08 Å", "energy_meV_per_magnetic_atom": -0.3}, {"order": "parallel spins", "energy_meV_per_magnetic_atom": 0}]}, "ground_state": {"method": "r²SCAN", "program": "dft", "energy_above_hull_meV_per_atom": 0}, "notes_on_the_results": {"notes": ["By their coarse meshes of k-points, the list's energies can be several meV off.", "The lowest orders that were compared lie within 1 meV per magnetic atom of each other, so in this method the crystal would order only below about 10 K, if at all, unless other pairs of spins couple more strongly.", "The magnetic order is undecided, since the lowest states are too close to rank with confidence. One of them has a net moment of 3.5 μB per formula unit, and the values are for another. Spins are opposed in all of the Gd–Gd pairs at 3.86 Å and in none at 4.93 Å. The spins form alternating (1 1 −2) layers, 1.8 to 2.2 Å apart. The pairs that O bridges at over 140° are Gd–O–Gd at 4.93 Å (144°), all parallel.", "This is the lowest state found from 13 collinear starts. The list's distances and energies, per Gd, are from rougher runs with fewer k-points, on the structure relaxed from parallel spins. With the full k-points, and relaxed only where that promised a gain, this state lies 0.3 meV per Gd below parallel spins. Relaxing this order promised next to no gain, so its structure is the one to which the parallel start relaxed. In the rougher runs, an opposed order at −0.3 meV per Gd has a gap in r²SCAN that is 0.09 eV wider than parallel spins'. The list leaves out further states, from −0.2 up."]}}